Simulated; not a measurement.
{"material": "monolayer PtS₂ on Ru(10-11)", "family": "contacts to monolayer semiconductors", "design": {"channel": "PtS2", "contact": "Ru", "face": "(10-11)"}, "system": "monolayer PtS₂ on Ru(10-11)", "channel": "PtS₂", "contact": "Ru", "contact_structure": "hcp", "contact_face": "(10-11)", "method": "One unstrained sheet on a slab of the contact, relaxed in r²SCAN+rVV10 by our DFT code, with 0.1 eV of Gaussian smearing, from a structure that the learned potential PET-MAD had chosen and relaxed. The free sheet's HSE06 band edges, with spin–orbit shifts from r²SCAN in VASP, are placed by the electrostatic potential at the sheet's innermost atoms. The values are the cells' weighted mean.", "check_against_measurements": {"summary": "Against published spectra of 18 monolayers on clean conductors (such as those of Bruix et al.), hole barriers were 0.20 eV off (root mean square, and 0.64 at worst), and the change from one channel to another 0.13 eV off, while three monolayer transistors' electron barriers (Xing et al. and Liu et al.) were 0.16 to 0.63 eV under the calculated ones. The change from one contact to another is much less sure: in those spectra it was 0.23 eV off, no better than predicting no change (0.20), and in devices, mostly of thicker flakes that were calculated as one sheet, it was 0.34 eV off against 0.42, a gain that rests on one laboratory's series, with only 5 of 14 large calculated changes measured at half their size or more. One more measured contact gave no result, as its relaxation didn't settle. A later comparison, with one spectrum each of MoSSe, WSSe, PtTe₂, phosphorene, arsenene and PbI₂ (such as that of Sakano et al.), was worse: their hole barriers were 0.38 eV off (0.73 for phosphorene), and a change of channel 0.41 eV, against 0.73 for predicting none. Beyond those, only the dichalcogenides of Mo and W, PtSe₂, InSe and GaSe were compared. The other properties, the metallic compounds and most of the other contacts weren't.", "properties": {"electron barrier": {"bar": "missed, with an error of 0.23 eV in a change of contact in spectra, against 0.20 for predicting no change, though it met the bar in devices and, over all the spectra, for a change of channel", "least_change_taken_as_resolved": "0.45 eV"}, "hole barrier": {"bar": "missed, with an error of 0.23 eV in a change of contact in spectra, against 0.20 for predicting no change, though it met the bar in devices and, over all the spectra, for a change of channel", "least_change_taken_as_resolved": "0.45 eV"}}, "failed": {"a barrier's change between two contacts, against spectra": "an error in a change of 0.23 eV, against a bar of 0.40 and 0.20 for predicting no change, though it beat that against devices"}}, "limits": "This is an ideal, clean and static contact to an undoped sheet, unlike a metal that is evaporated straight onto one. The free sheet's edges are moved rigidly, which leaves out the contact's screening of the gap and the mixing of their states. Barriers read from transistors can be far lower. Only pure Fe, Co and Ni have spin, and no charge density wave is looked for. The sheet can shift one thin slab's work function by up to about 0.3 eV.", "caution": "Some of these results are doubtful; see the notes after them.", "definitions": "The electron barrier is the sheet's conduction edge less the Fermi level, and the hole barrier the Fermi level less its valence edge. The spacing is between the two facing planes of atoms. The work of separation parts the two without letting either relax.", "free_sheet": {"structure": "1T", "lattice_A": [3.523, 3.523], "ionisation_energy_eV": 6.964, "electron_affinity_eV": 4.313}, "values": {"electron_barrier_eV": 1.36, "hole_barrier_eV": 1.29, "work_function_of_slab_underside_eV": 5.048, "vacuum_level_change_on_adding_sheet_eV": 0.419, "rigid_work_of_separation_J_per_m2": 2.441, "spacing_between_outer_planes_A": 1.9}, "cells": [{"contact_thickness": "10 planes", "contact_strains": [0.0402, -0.0344], "area_A2": 118.25, "weight": 0.5, "values": {"electron_barrier_eV": 1.362, "hole_barrier_eV": 1.289, "work_function_of_slab_underside_eV": 5.054, "vacuum_level_change_on_adding_sheet_eV": 0.415, "rigid_work_of_separation_J_per_m2": 2.444, "spacing_between_outer_planes_A": 1.901}, "largest_force_eV_per_A": 0.014, "structure_from_learned_potential": {"cell_A": [[0.0, 6.103, 0.0], [-19.378, -3.051, 0.0], [0.0, 0.0, 27.1]], "symbols": ["Pt", "S", "S", "Pt", "S", "S", "Pt", "S", "S", "Pt", "S", "S", "Pt", "S", "S", "Pt", "S", "S", "Pt", "S", "S", "Pt", "S", "S", "Pt", "S", "S", "Pt", "S", "S", "Pt", "S", "S", "Ru", "Ru", "Ru", "Ru", "Ru", "Ru", "Ru", "Ru", "Ru", "Ru", "Ru", "Ru", "Ru", "Ru", "Ru", "Ru", "Ru", "Ru", "Ru", "Ru", "Ru", "Ru", "Ru", "Ru", "Ru", "Ru", "Ru", "Ru", "Ru", "Ru", "Ru", "Ru", "Ru", "Ru", "Ru", "Ru", "Ru", "Ru", "Ru", "Ru", "Ru", "Ru", "Ru", "Ru", "Ru", "Ru", "Ru", "Ru", "Ru", "Ru", "Ru", "Ru", "Ru", "Ru", "Ru", "Ru", "Ru", "Ru", "Ru", "Ru", "Ru", "Ru", "Ru", "Ru", "Ru", "Ru", "Ru", "Ru", "Ru", "Ru", "Ru", "Ru", "Ru", "Ru", "Ru", "Ru", "Ru", "Ru", "Ru", "Ru", "Ru", "Ru", "Ru", "Ru", "Ru", "Ru", "Ru", "Ru", "Ru", "Ru"], "positions_A": [[-24.549, 2.873, 18.677], [-24.591, 4.919, 19.955], [-22.724, 3.973, 17.39], [-21.067, 2.911, 18.882], [-21.052, 4.966, 20.089], [-19.324, 3.81, 17.571], [-22.821, 5.965, 18.756], [-22.886, 7.975, 20.048], [-21.092, 7.034, 17.615], [-17.546, 2.808, 18.769], [-17.515, 4.886, 19.962], [-15.924, 3.772, 17.32], [-19.31, 5.929, 18.747], [-19.279, 7.907, 20.1], [-17.582, 6.936, 17.435], [-14.04, 2.836, 18.653], [-14.04, 4.879, 19.883], [-12.438, 3.894, 17.19], [-15.769, 5.88, 18.598], [-15.736, 7.869, 19.936], [-13.906, 6.98, 17.354], [-10.489, 2.776, 18.398], [-10.43, 4.754, 19.674], [-8.682, 3.448, 16.807], [-12.244, 5.851, 18.61], [-12.187, 7.94, 19.844], [-10.518, 6.758, 17.281], [-6.976, 2.854, 18.601], [-7.008, 4.888, 19.8], [-5.214, 3.89, 17.224], [-8.716, 5.84, 18.476], [-8.786, 8.15, 19.885], [-6.892, 6.909, 17.5], [-17.167, -1.42, 15.423], [-15.029, 0.282, 15.442], [-8.531, -0.722, 15.501], [-12.89, 1.983, 15.442], [-6.404, 0.946, 15.358], [-10.747, 3.664, 15.477], [0.041, -0.035, 15.412], [-4.234, 2.61, 15.489], [-2.057, 4.328, 15.424], [-15.408, 2.82, 15.12], [-13.24, -1.602, 15.086], [-6.755, 3.479, 15.138], [-11.068, 0.121, 15.11], [-4.628, 5.135, 15.119], [-8.929, 1.793, 15.097], [-17.563, 1.102, 15.15], [-2.502, 0.751, 15.136], [-0.31, 2.458, 15.093], [-17.553, 3.074, 13.439], [-15.4, -1.333, 13.439], [-8.941, 3.752, 13.439], [-13.247, 0.362, 13.439], [-6.788, -0.655, 13.439], [-11.094, 2.057, 13.439], [-0.328, 4.43, 13.439], [-4.635, 1.04, 13.439], [-2.482, 2.735, 13.439], [-15.814, 1.157, 13.106], [-13.661, 2.852, 13.106], [-7.201, 1.835, 13.106], [-11.508, -1.555, 13.106], [-5.048, 3.53, 13.106], [-9.354, 0.14, 13.106], [-17.967, -0.538, 13.106], [-2.895, 5.225, 13.106], [-0.742, 0.818, 13.106], [-17.882, 1.402, 11.368], [-15.728, 3.097, 11.368], [-9.269, 2.08, 11.368], [-13.575, -1.31, 11.368], [-7.116, 3.775, 11.368], [-11.422, 0.385, 11.368], [-0.657, 2.758, 11.368], [-4.963, -0.632, 11.368], [-2.81, 1.063, 11.368], [-16.142, -0.516, 11.028], [-13.989, 1.18, 11.028], [-7.53, 0.163, 11.028], [-11.836, 2.875, 11.028], [-5.376, 1.858, 11.028], [-9.683, 4.57, 11.028], [-18.295, -2.211, 11.028], [-3.223, 3.553, 11.028], [-1.07, 5.248, 11.028], [-18.21, -0.27, 9.281], [-16.057, 1.425, 9.281], [-9.598, 0.408, 9.281], [-13.904, 3.12, 9.281], [-7.444, 2.103, 9.281], [-11.751, -1.288, 9.281], [-0.985, 1.086, 9.281], [-5.291, 3.798, 9.281], [-3.138, 5.493, 9.281], [-16.47, -2.188, 8.972], [-14.317, -0.493, 8.972], [-7.858, 4.593, 8.972], [-12.164, 1.202, 8.972], [-5.705, 0.186, 8.972], [-10.011, 2.898, 8.972], [-18.624, 2.22, 8.972], [-3.552, 1.881, 8.972], [-1.399, 3.576, 8.972], [-18.538, -1.943, 7.281], [-16.385, -0.248, 7.281], [-9.926, -1.265, 7.281], [-14.232, 1.448, 7.281], [-7.773, 0.43, 7.281], [-12.079, 3.143, 7.281], [-1.313, 5.516, 7.281], [-5.62, 2.126, 7.281], [-3.466, 3.821, 7.281], [-16.799, 2.242, 7.0], [-14.646, -2.165, 7.0], [-8.186, 2.921, 7.0], [-12.492, -0.47, 7.0], [-6.033, 4.616, 7.0], [-10.339, 1.225, 7.0], [-18.952, 0.547, 7.0], [-3.88, 0.208, 7.0], [-1.727, 1.904, 7.0]]}, "structure_after_dft": {"cell_A": [[0.0, 6.103, 0.0], [-19.378, -3.051, 0.0], [0.0, 0.0, 27.1]], "symbols": ["Pt", "S", "S", "Pt", "S", "S", "Pt", "S", "S", "Pt", "S", "S", "Pt", "S", "S", "Pt", "S", "S", "Pt", "S", "S", "Pt", "S", "S", "Pt", "S", "S", "Pt", "S", "S", "Pt", "S", "S", "Ru", "Ru", "Ru", "Ru", "Ru", "Ru", "Ru", "Ru", "Ru", "Ru", "Ru", "Ru", "Ru", "Ru", "Ru", "Ru", "Ru", "Ru", "Ru", "Ru", "Ru", "Ru", "Ru", "Ru", "Ru", "Ru", "Ru", "Ru", "Ru", "Ru", "Ru", "Ru", "Ru", "Ru", "Ru", "Ru", "Ru", "Ru", "Ru", "Ru", "Ru", "Ru", "Ru", "Ru", "Ru", "Ru", "Ru", "Ru", "Ru", "Ru", "Ru", "Ru", "Ru", "Ru", "Ru", "Ru", "Ru", "Ru", "Ru", "Ru", "Ru", "Ru", "Ru", "Ru", "Ru", "Ru", "Ru", "Ru", "Ru", "Ru", "Ru", "Ru", "Ru", "Ru", "Ru", "Ru", "Ru", "Ru", "Ru", "Ru", "Ru", "Ru", "Ru", "Ru", "Ru", "Ru", "Ru", "Ru", "Ru", "Ru"], "positions_A": [[-24.548, 2.854, 18.632], [-24.578, 4.899, 19.892], [-22.672, 3.878, 17.388], [-21.041, 2.864, 18.851], [-21.056, 4.941, 20.039], [-19.299, 3.802, 17.544], [-22.8, 5.916, 18.691], [-22.884, 7.918, 19.987], [-21.069, 6.993, 17.574], [-17.526, 2.832, 18.762], [-17.476, 4.921, 19.94], [-15.92, 3.82, 17.288], [-19.292, 5.922, 18.719], [-19.247, 7.89, 20.071], [-17.564, 6.948, 17.423], [-14.033, 2.903, 18.626], [-14.022, 4.942, 19.861], [-12.407, 3.992, 17.192], [-15.752, 5.921, 18.581], [-15.707, 7.913, 19.903], [-13.892, 7.056, 17.31], [-10.495, 2.843, 18.389], [-10.421, 4.817, 19.676], [-8.695, 3.465, 16.837], [-12.223, 5.93, 18.602], [-12.195, 8.015, 19.809], [-10.481, 6.838, 17.258], [-6.97, 2.864, 18.556], [-6.997, 4.898, 19.772], [-5.225, 3.878, 17.203], [-8.71, 5.913, 18.492], [-8.788, 8.096, 19.825], [-6.898, 6.924, 17.466], [-17.207, -1.399, 15.408], [-15.046, 0.29, 15.42], [-8.539, -0.706, 15.527], [-12.898, 1.964, 15.39], [-6.406, 0.974, 15.323], [-10.772, 3.678, 15.44], [0.003, -0.024, 15.397], [-4.277, 2.654, 15.432], [-2.067, 4.343, 15.404], [-15.458, 2.84, 15.106], [-13.27, -1.607, 15.091], [-6.77, 3.507, 15.122], [-11.077, 0.137, 15.121], [-4.642, 5.175, 15.108], [-8.942, 1.812, 15.102], [-17.583, 1.115, 15.145], [-2.533, 0.77, 15.14], [-0.332, 2.481, 15.073], [-17.553, 3.074, 13.441], [-15.4, -1.333, 13.441], [-8.941, 3.752, 13.441], [-13.247, 0.362, 13.441], [-6.788, -0.655, 13.441], [-11.094, 2.057, 13.441], [-0.328, 4.43, 13.441], [-4.635, 1.04, 13.441], [-2.482, 2.735, 13.441], [-15.814, 1.157, 13.091], [-13.661, 2.852, 13.091], [-7.201, 1.835, 13.091], [-11.508, -1.555, 13.091], [-5.048, 3.53, 13.091], [-9.354, 0.14, 13.091], [-17.967, -0.538, 13.091], [-2.895, 5.225, 13.091], [-0.742, 0.818, 13.091], [-17.882, 1.402, 11.368], [-15.728, 3.097, 11.368], [-9.269, 2.08, 11.368], [-13.575, -1.31, 11.368], [-7.116, 3.775, 11.368], [-11.422, 0.385, 11.368], [-0.657, 2.758, 11.368], [-4.963, -0.632, 11.368], [-2.81, 1.063, 11.368], [-16.142, -0.516, 11.038], [-13.989, 1.18, 11.038], [-7.53, 0.163, 11.038], [-11.836, 2.875, 11.038], [-5.376, 1.858, 11.038], [-9.683, 4.57, 11.038], [-18.295, -2.211, 11.038], [-3.223, 3.553, 11.038], [-1.07, 5.248, 11.038], [-18.21, -0.27, 9.298], [-16.057, 1.425, 9.298], [-9.598, 0.408, 9.298], [-13.904, 3.12, 9.298], [-7.444, 2.103, 9.298], [-11.751, -1.288, 9.298], [-0.985, 1.086, 9.298], [-5.291, 3.798, 9.298], [-3.138, 5.493, 9.298], [-16.47, -2.188, 8.976], [-14.317, -0.493, 8.976], [-7.858, 4.593, 8.976], [-12.164, 1.202, 8.976], [-5.705, 0.186, 8.976], [-10.011, 2.898, 8.976], [-18.624, 2.22, 8.976], [-3.552, 1.881, 8.976], [-1.399, 3.576, 8.976], [-18.538, -1.943, 7.314], [-16.385, -0.248, 7.314], [-9.926, -1.265, 7.314], [-14.232, 1.448, 7.314], [-7.773, 0.43, 7.314], [-12.079, 3.143, 7.314], [-1.313, 5.516, 7.314], [-5.62, 2.126, 7.314], [-3.466, 3.821, 7.314], [-16.799, 2.242, 7.032], [-14.646, -2.165, 7.032], [-8.186, 2.921, 7.032], [-12.492, -0.47, 7.032], [-6.033, 4.616, 7.032], [-10.339, 1.225, 7.032], [-18.952, 0.547, 7.032], [-3.88, 0.208, 7.032], [-1.727, 1.904, 7.032]]}}, {"contact_thickness": "12 planes", "contact_strains": [0.0402, -0.0344], "area_A2": 118.25, "weight": 0.5, "values": {"electron_barrier_eV": 1.358, "hole_barrier_eV": 1.292, "work_function_of_slab_underside_eV": 5.041, "vacuum_level_change_on_adding_sheet_eV": 0.424, "rigid_work_of_separation_J_per_m2": 2.439, "spacing_between_outer_planes_A": 1.899}, "largest_force_eV_per_A": 0.017, "structure_from_learned_potential": {"cell_A": [[0.0, 6.103, 0.0], [-19.378, -3.051, 0.0], [0.0, 0.0, 29.16]], "symbols": ["Pt", "S", "S", "Pt", "S", "S", "Pt", "S", "S", "Pt", "S", "S", "Pt", "S", "S", "Pt", "S", "S", "Pt", "S", "S", "Pt", "S", "S", "Pt", "S", "S", "Pt", "S", "S", "Pt", "S", "S", "Ru", "Ru", "Ru", "Ru", "Ru", "Ru", "Ru", "Ru", "Ru", "Ru", "Ru", "Ru", "Ru", "Ru", "Ru", "Ru", "Ru", "Ru", "Ru", "Ru", "Ru", "Ru", "Ru", "Ru", "Ru", "Ru", "Ru", "Ru", "Ru", "Ru", "Ru", "Ru", "Ru", "Ru", "Ru", "Ru", "Ru", "Ru", "Ru", "Ru", "Ru", "Ru", "Ru", "Ru", "Ru", "Ru", "Ru", "Ru", "Ru", "Ru", "Ru", "Ru", "Ru", "Ru", "Ru", "Ru", "Ru", "Ru", "Ru", "Ru", "Ru", "Ru", "Ru", "Ru", "Ru", "Ru", "Ru", "Ru", "Ru", "Ru", "Ru", "Ru", "Ru", "Ru", "Ru", "Ru", "Ru", "Ru", "Ru", "Ru", "Ru", "Ru", "Ru", "Ru", "Ru", "Ru", "Ru", "Ru", "Ru", "Ru", "Ru", "Ru", "Ru", "Ru", "Ru", "Ru", "Ru", "Ru", "Ru", "Ru", "Ru", "Ru", "Ru", "Ru", "Ru", "Ru", "Ru", "Ru"], "positions_A": [[-35.148, 2.833, 20.661], [-35.116, 4.824, 21.997], [-33.29, 3.929, 19.414], [-31.625, 2.801, 20.669], [-31.568, 4.889, 21.904], [-29.898, 3.71, 19.343], [-33.419, 5.89, 20.712], [-33.419, 7.931, 21.943], [-31.816, 6.946, 19.249], [-28.096, 2.792, 20.537], [-28.164, 5.107, 21.948], [-26.273, 3.861, 19.56], [-29.868, 5.83, 20.46], [-29.811, 7.808, 21.735], [-28.061, 6.5, 18.866], [-24.551, 2.878, 20.737], [-24.591, 4.925, 22.014], [-22.724, 3.977, 19.45], [-26.355, 5.909, 20.661], [-26.387, 7.942, 21.86], [-24.591, 6.944, 19.283], [-21.067, 2.917, 20.94], [-21.053, 4.973, 22.148], [-19.324, 3.818, 19.629], [-22.821, 5.97, 20.814], [-22.885, 7.98, 22.107], [-21.092, 7.041, 19.675], [-17.548, 2.814, 20.828], [-17.517, 4.89, 22.024], [-15.926, 3.777, 19.38], [-19.31, 5.935, 20.807], [-19.28, 7.914, 22.16], [-17.582, 6.941, 19.496], [-17.166, -1.419, 17.481], [-15.027, 0.282, 17.498], [-8.531, -0.722, 17.559], [-12.89, 1.983, 17.5], [-6.404, 0.946, 17.418], [-10.747, 3.665, 17.536], [0.041, -0.034, 17.47], [-4.235, 2.611, 17.548], [-2.057, 4.328, 17.482], [-15.408, 2.821, 17.179], [-13.24, -1.602, 17.146], [-6.755, 3.48, 17.198], [-11.068, 0.122, 17.17], [-4.628, 5.136, 17.178], [-8.93, 1.793, 17.156], [-17.562, 1.103, 17.21], [-2.502, 0.752, 17.195], [-0.31, 2.458, 17.152], [-17.553, 3.074, 15.5], [-15.4, -1.333, 15.5], [-8.941, 3.752, 15.5], [-13.247, 0.362, 15.5], [-6.788, -0.655, 15.5], [-11.094, 2.057, 15.5], [-0.328, 4.43, 15.5], [-4.635, 1.04, 15.5], [-2.482, 2.735, 15.5], [-15.814, 1.157, 15.166], [-13.661, 2.852, 15.166], [-7.201, 1.835, 15.166], [-11.508, -1.555, 15.166], [-5.048, 3.53, 15.166], [-9.354, 0.14, 15.166], [-17.967, -0.538, 15.166], [-2.895, 5.225, 15.166], [-0.742, 0.818, 15.166], [-17.882, 1.402, 13.423], [-15.728, 3.097, 13.423], [-9.269, 2.08, 13.423], [-13.575, -1.31, 13.423], [-7.116, 3.775, 13.423], [-11.422, 0.385, 13.423], [-0.657, 2.758, 13.423], [-4.963, -0.632, 13.423], [-2.81, 1.063, 13.423], [-16.142, -0.516, 13.08], [-13.989, 1.18, 13.08], [-7.53, 0.163, 13.08], [-11.836, 2.875, 13.08], [-5.376, 1.858, 13.08], [-9.683, 4.57, 13.08], [-18.295, -2.211, 13.08], [-3.223, 3.553, 13.08], [-1.07, 5.248, 13.08], [-18.21, -0.27, 11.376], [-16.057, 1.425, 11.376], [-9.598, 0.408, 11.376], [-13.904, 3.12, 11.376], [-7.444, 2.103, 11.376], [-11.751, -1.288, 11.376], [-0.985, 1.086, 11.376], [-5.291, 3.798, 11.376], [-3.138, 5.493, 11.376], [-16.47, -2.188, 11.032], [-14.317, -0.493, 11.032], [-7.858, 4.593, 11.032], [-12.164, 1.202, 11.032], [-5.705, 0.186, 11.032], [-10.011, 2.898, 11.032], [-18.624, 2.22, 11.032], [-3.552, 1.881, 11.032], [-1.399, 3.576, 11.032], [-18.538, -1.943, 9.279], [-16.385, -0.248, 9.279], [-9.926, -1.265, 9.279], [-14.232, 1.448, 9.279], [-7.773, 0.43, 9.279], [-12.079, 3.143, 9.279], [-1.313, 5.516, 9.279], [-5.62, 2.126, 9.279], [-3.466, 3.821, 9.279], [-16.799, 2.242, 8.972], [-14.646, -2.165, 8.972], [-8.186, 2.921, 8.972], [-12.492, -0.47, 8.972], [-6.033, 4.616, 8.972], [-10.339, 1.225, 8.972], [-18.952, 0.547, 8.972], [-3.88, 0.208, 8.972], [-1.727, 1.904, 8.972], [-18.867, 2.488, 7.282], [-16.714, -1.92, 7.282], [-10.254, 3.166, 7.282], [-14.56, -0.225, 7.282], [-8.101, -1.242, 7.282], [-12.407, 1.47, 7.282], [-1.642, 3.844, 7.282], [-5.948, 0.453, 7.282], [-3.795, 2.149, 7.282], [-17.127, 0.57, 7.0], [-14.974, 2.265, 7.0], [-8.515, 1.248, 7.0], [-12.821, 3.96, 7.0], [-6.362, 2.943, 7.0], [-10.668, -0.447, 7.0], [-19.28, -1.125, 7.0], [-4.208, 4.639, 7.0], [-2.055, 0.231, 7.0]]}, "structure_after_dft": {"cell_A": [[0.0, 6.103, 0.0], [-19.378, -3.051, 0.0], [0.0, 0.0, 29.16]], "symbols": ["Pt", "S", "S", "Pt", "S", "S", "Pt", "S", "S", "Pt", "S", "S", "Pt", "S", "S", "Pt", "S", "S", "Pt", "S", "S", "Pt", "S", "S", "Pt", "S", "S", "Pt", "S", "S", "Pt", "S", "S", "Ru", "Ru", "Ru", "Ru", "Ru", "Ru", "Ru", "Ru", "Ru", "Ru", "Ru", "Ru", "Ru", "Ru", "Ru", "Ru", "Ru", "Ru", "Ru", "Ru", "Ru", "Ru", "Ru", "Ru", "Ru", "Ru", "Ru", "Ru", "Ru", "Ru", "Ru", "Ru", "Ru", "Ru", "Ru", "Ru", "Ru", "Ru", "Ru", "Ru", "Ru", "Ru", "Ru", "Ru", "Ru", "Ru", "Ru", "Ru", "Ru", "Ru", "Ru", "Ru", "Ru", "Ru", "Ru", "Ru", "Ru", "Ru", "Ru", "Ru", "Ru", "Ru", "Ru", "Ru", "Ru", "Ru", "Ru", "Ru", "Ru", "Ru", "Ru", "Ru", "Ru", "Ru", "Ru", "Ru", "Ru", "Ru", "Ru", "Ru", "Ru", "Ru", "Ru", "Ru", "Ru", "Ru", "Ru", "Ru", "Ru", "Ru", "Ru", "Ru", "Ru", "Ru", "Ru", "Ru", "Ru", "Ru", "Ru", "Ru", "Ru", "Ru", "Ru", "Ru", "Ru", "Ru", "Ru", "Ru"], "positions_A": [[-35.128, 2.864, 20.629], [-35.082, 4.855, 21.953], [-33.262, 4.004, 19.361], [-31.598, 2.873, 20.658], [-31.567, 4.956, 21.869], [-29.861, 3.782, 19.315], [-33.406, 5.95, 20.683], [-33.4, 7.992, 21.914], [-31.781, 7.037, 19.247], [-28.086, 2.865, 20.547], [-28.162, 5.049, 21.884], [-26.275, 3.882, 19.521], [-29.868, 5.887, 20.446], [-29.794, 7.864, 21.73], [-28.071, 6.52, 18.894], [-24.544, 2.858, 20.684], [-24.574, 4.898, 21.949], [-22.666, 3.88, 19.443], [-26.345, 5.921, 20.616], [-26.372, 7.957, 21.827], [-24.597, 6.929, 19.26], [-21.037, 2.868, 20.902], [-21.049, 4.941, 22.094], [-19.293, 3.803, 19.596], [-22.797, 5.918, 20.75], [-22.882, 7.921, 22.041], [-21.07, 6.994, 19.627], [-17.519, 2.828, 20.811], [-17.47, 4.914, 21.992], [-15.907, 3.812, 19.34], [-19.289, 5.922, 20.77], [-19.243, 7.89, 22.12], [-17.561, 6.943, 19.473], [-17.202, -1.4, 17.464], [-15.047, 0.286, 17.48], [-8.534, -0.707, 17.577], [-12.889, 1.963, 17.446], [-6.4, 0.971, 17.38], [-10.767, 3.674, 17.497], [0.009, -0.027, 17.453], [-4.272, 2.651, 17.49], [-2.065, 4.343, 17.458], [-15.451, 2.839, 17.156], [-13.265, -1.607, 17.142], [-6.765, 3.504, 17.164], [-11.065, 0.137, 17.171], [-4.638, 5.173, 17.164], [-8.934, 1.814, 17.149], [-17.578, 1.114, 17.194], [-2.528, 0.767, 17.191], [-0.332, 2.481, 17.123], [-17.553, 3.074, 15.487], [-15.4, -1.333, 15.487], [-8.941, 3.752, 15.487], [-13.247, 0.362, 15.487], [-6.788, -0.655, 15.487], [-11.094, 2.057, 15.487], [-0.328, 4.43, 15.487], [-4.635, 1.04, 15.487], [-2.482, 2.735, 15.487], [-15.814, 1.157, 15.155], [-13.661, 2.852, 15.155], [-7.201, 1.835, 15.155], [-11.508, -1.555, 15.155], [-5.048, 3.53, 15.155], [-9.354, 0.14, 15.155], [-17.967, -0.538, 15.155], [-2.895, 5.225, 15.155], [-0.742, 0.818, 15.155], [-17.882, 1.402, 13.419], [-15.728, 3.097, 13.419], [-9.269, 2.08, 13.419], [-13.575, -1.31, 13.419], [-7.116, 3.775, 13.419], [-11.422, 0.385, 13.419], [-0.657, 2.758, 13.419], [-4.963, -0.632, 13.419], [-2.81, 1.063, 13.419], [-16.142, -0.516, 13.083], [-13.989, 1.18, 13.083], [-7.53, 0.163, 13.083], [-11.836, 2.875, 13.083], [-5.376, 1.858, 13.083], [-9.683, 4.57, 13.083], [-18.295, -2.211, 13.083], [-3.223, 3.553, 13.083], [-1.07, 5.248, 13.083], [-18.21, -0.27, 11.385], [-16.057, 1.425, 11.385], [-9.598, 0.408, 11.385], [-13.904, 3.12, 11.385], [-7.444, 2.103, 11.385], [-11.751, -1.288, 11.385], [-0.985, 1.086, 11.385], [-5.291, 3.798, 11.385], [-3.138, 5.493, 11.385], [-16.47, -2.188, 11.048], [-14.317, -0.493, 11.048], [-7.858, 4.593, 11.048], [-12.164, 1.202, 11.048], [-5.705, 0.186, 11.048], [-10.011, 2.898, 11.048], [-18.624, 2.22, 11.048], [-3.552, 1.881, 11.048], [-1.399, 3.576, 11.048], [-18.538, -1.943, 9.301], [-16.385, -0.248, 9.301], [-9.926, -1.265, 9.301], [-14.232, 1.448, 9.301], [-7.773, 0.43, 9.301], [-12.079, 3.143, 9.301], [-1.313, 5.516, 9.301], [-5.62, 2.126, 9.301], [-3.466, 3.821, 9.301], [-16.799, 2.242, 8.984], [-14.646, -2.165, 8.984], [-8.186, 2.921, 8.984], [-12.492, -0.47, 8.984], [-6.033, 4.616, 8.984], [-10.339, 1.225, 8.984], [-18.952, 0.547, 8.984], [-3.88, 0.208, 8.984], [-1.727, 1.904, 8.984], [-18.867, 2.488, 7.321], [-16.714, -1.92, 7.321], [-10.254, 3.166, 7.321], [-14.56, -0.225, 7.321], [-8.101, -1.242, 7.321], [-12.407, 1.47, 7.321], [-1.642, 3.844, 7.321], [-5.948, 0.453, 7.321], [-3.795, 2.149, 7.321], [-17.127, 0.57, 7.039], [-14.974, 2.265, 7.039], [-8.515, 1.248, 7.039], [-12.821, 3.96, 7.039], [-6.362, 2.943, 7.039], [-10.668, -0.447, 7.039], [-19.28, -1.125, 7.039], [-4.208, 4.639, 7.039], [-2.055, 0.231, 7.039]]}}], "notes_on_the_results": {"notes": ["in the first cell, the atoms of the sheet's lowest plane differ in height by 0.7 Å, so the barriers are means over unlike places", "in the second cell, the atoms of the sheet's lowest plane differ in height by 0.7 Å, so the barriers are means over unlike places", "a bond in the sheet has changed by over 10%, so the barriers only say where the free sheet's edges would lie"]}, "run_times": ["starting structure from the learned potential PET-MAD, 2 runs (123 to 141 atoms): 108 s each on 16 vCPUs (AMD EPYC).", "r²SCAN+rVV10 relaxation in our DFT code, 2 runs (123 to 141 atoms): 606 to 1,423 s each on 60 vCPUs (AMD EPYC).", "r²SCAN+rVV10 single point in our DFT code, 2 runs (123 to 141 atoms): 222 to 289 s each on 60 vCPUs (AMD EPYC).", "r²SCAN+rVV10 single points on the whole and its two parts in our DFT code, 2 runs (123 to 141 atoms): 165 to 264 s each on 60 vCPUs (AMD EPYC)."]}